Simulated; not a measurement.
{"title": "A matched pair for the selective deposition of Mo: MoCl₅, with nPrCOOH as the inhibitor, on W(110) and on Si₃N₄", "precursor": "MoCl₅ [molybdenum pentachloride]", "inhibitor": "nPrCOOH [butanoic acid]", "co-reactant": "H₂ [hydrogen]", "series": ["Selective deposition: each precursor, after nPrCOOH [butanoic acid], on two surfaces. The first is bare W(110), and the second is amorphous Si₃N₄ with 4.3 NH₂ and 4.3 NH per nm²", "Selective deposition: MoCl₅ [molybdenum pentachloride], after each inhibitor, on two surfaces. The first is bare W(110), and the second is amorphous Si₃N₄ with 4.3 NH₂ and 4.3 NH per nm²"], "method": "Plane-wave PAW DFT, on periodic slabs. Learned potentials quenched any glass and proposed the poses and paths, and r²SCAN+rVV10 refined the lowest, so it gives the structures, bond lengths and charges. The other functionals' energies are single points on those structures, with hybrids only where the slab has a gap. A lower pose or path may exist, and only a few sorts of first reaction were searched. On a layer those were up to three sorts at what is left of the surface, and one attack on the inhibitor.", "known_errors": "Such calculations failed our test of whether they predict a measured selectivity. A kinetic rule, which we fixed beforehand, turned their energies into a call of growth on one surface, on the other, or with no selectivity. It was right for 22 of 50 published cases (44%), where always saying “no selectivity” is right for 25. Of the 25 selective cases it got 6 and had 3 backwards, and it called 9 of the other 25 selective. Where all the functionals agreed it was right for 19 of 38. On 24 further cases it got 11, as does that same guess. This tests the slabs, the energies and that rule together, and says nothing of any one energy's accuracy. The simpler comparisons of rates that are given here weren't tested themselves, and neither they nor the methods' agreement should be read as a forecast of whether or where a film grows. Each surface is one small, ideal patch, which is taken to stay as it is. A rate is that of the most reactive site that was found, however scarce, so a face with few such sites can seem as reactive as one with many. Steps, grain boundaries, dirt, later reactions, the precursor's decomposition in the gas and the growth of nuclei are left out, so a ratio of first steps' rates isn't a film's selectivity. This method's transition states missed our check against measurements: r²SCAN+rVV10 put 18 of 19, mostly of small molecules on silicon and metals, lower against the gas than experiments do, and was off by 0.38 eV on average (76% of their mean size, or 3.7 decades in a rate at 250 °C), and rev-vdW-DF2 by 0.30 eV (59%). A second check judged r²SCAN+rVV10's mean errors by pass marks that we fixed beforehand. Its measurements are mostly of small molecules, and its desorptions mostly of weakly bound ones, near 200 K. The 55 free-energy barriers to desorption from metals were 22% off, mostly too high, which passes, but is no better than guessing one value for all (rev-vdW-DF2 was 30% off, mostly too low, and misses). Without Au and Ag r²SCAN+rVV10's error is 32%, which would miss. The 31 on bare oxides and graphite were 18% off, which passes (rev-vdW-DF2 was 29% off, and misses). The 20 prefactors of desorption were 1.5 decades off, mostly too high, which only just passes, but is no better than guessing one value for all. The 16 free-energy barriers to a first reaction on metals were 26% off, mostly too low, which misses (rev-vdW-DF2 was 26% off, mostly too low, and misses). The 14 free-energy barriers to a layer's decomposition on metals were 51% off, mostly too high, which misses, and is no better than guessing one value for all (rev-vdW-DF2 was 50% off, and misses). The worst was four times too high, in a perfect layer that left its fragments no free site, and 3 more layers gave no value. The 10 chances that a precursor reacts at a collision were 4.2 decades off, too high in 8, which misses, and is no better than guessing one value for all (rev-vdW-DF2 was 4.0 decades off, too high in 8, and misses). About half of those references are our estimates from the dose that saturates a face, whereas the calculation is for its best site. The 12 chances that H₂ or CH₄ reacts at a collision with a metal were 1.6 decades off, too high in 12, which passes (rev-vdW-DF2 was 1.0 decades off, too high in 10, and passes). The 43 full layers' densities were 27% off, which misses. On metals the outcome was right for 42 of 43 molecules that react on heating, and 18 of 27 that leave whole, which misses. Another 5 of its slowest cases hadn't ended. No rate was checked for a precursor of Mo, Ru or Hf, on a native oxide, or for any precursor on a layer. The Si₃N₄ slab isn't in its lowest form. The values here count from the slab as it was prepared, unless they say otherwise.", "definitions": "Energies are electronic ones, in eV, with no zero-point term. A binding energy, a top and a reaction energy count from the surface and the molecule apart, and are negative where they lie lower. A reaction's top is its highest saddle, or what stands in for one, and its products may lie higher still. Its barrier is that top above the whole molecule's bound state, as it's given. No barrier was searched between that state and the gas or a path's start, so the desorption barrier is taken as the binding's size. A reaction's values are those of the site where its path was followed, and its product may lie lower at another. A table of the fastest reaction's rates takes each method's own fastest at each temperature. But on a layer each reaction's way in from the gas was followed too, and gives the top where it's the harder step. A layer's loss counts from the intact layer, with any co-reactant apart. It's that of one of the better-held molecules, so a weaker one may go sooner, and the last ones later. A method that has no value for it is given r²SCAN+rVV10's in the fates. Those and the uptakes are a freshly dosed layer's, before any co-reactant. A star marks what is bound to the surface, and ·H a molecule or ligand that has taken up a hydrogen.", "rates": {"about": "Rates are by transition-state theory, from each named method's energies on r²SCAN+rVV10's structures, with a value for each temperature. The spread is the range of the methods' logarithms. rev-vdW-DF2 and optB88-vdW are close kin, so their agreement shows little. Gases are ideal, with their translation, rigid rotation, symmetry number and spin. Calculated vibrations are r²SCAN+rVV10's harmonic ones, of the whole molecule and of the surface's light atoms that it engages. A small imaginary one counts as real, and any under 50 cm⁻¹ is raised to that. Vibrations from the clean face are r²SCAN+rVV10's harmonic ones for the same sort of state without the inhibitor, so they leave out any entropy that crowding takes. Estimated vibrations come from a rule of ours, which turns a gas's rigid motions into soft vibrations and is fitted to calculated ones, so their prefactors are only typical ones. On 919 calculated states, most of them outside that fit, it misses the free energy's thermal part by 12% on average (about 13-fold in a rate at 280 °C), and by far more with bulky ligands, so it's shifted to match a like calculated state where there is one. Every site is taken to cover 0.2 nm², to match the calculated one, to ignore its neighbours and to trap each molecule that strikes it while it's empty. Desorption follows from that by detailed balance. “At once” marks a constant over kT/h, about 10¹³ s⁻¹, where this theory fails and no spread is given. A reaction's rate is how fast an unreacted site is converted for good, if that were its only reaction. A product can fall back until its by-product leaves, or until a further step uses it up, which is assumed to take a second. Only the time that a site spends unreacted is counted, so a rate can exceed that step's. A layer's group that leaves as a molecule counts as lost only once it's in the gas. An H atom that splits off an arriving molecule on a metal is assumed not to return. The rate includes the wait for a molecule, so it can't exceed the collisions, and methods that all reach that limit may still differ on the barrier. Tunnelling, other conformers and a weakly bound molecule's free gliding are left out, so the spread isn't the whole error. These are single steps on an ideal face, and not rates of growth.", "celsius": [250, 400, 550], "pressures_Pa": {"inhibitor": 100, "co-reactant": 100}}, "surfaces": {"W(110)": {"is": "bare W(110)", "work_function_eV": {"r²SCAN+rVV10": 4.99}}, "Si₃N₄": {"is": "amorphous Si₃N₄ with 4.3 NH₂ and 4.3 NH per nm²", "note": "This is one patch of 1.2 nm² of one glass, whose sites differ from each other and from other patches'. Its top has tetrahedra that share an edge, which may be unusually reactive.", "slab's_band_edges_from_the_vacuum_eV": {"r²SCAN+rVV10": {"highest_filled": -4.53, "lowest_empty": -0.76}, "HSE06-D3(BJ)": {"highest_filled": -5.15, "lowest_empty": -0.75}}}}, "precursor_on_the_clean_surfaces": {"W(110)": {"cell": "1.13 nm², 64 atoms before the gas, 3×3 k-points and 510 eV", "doubts": ["Some of these results are doubtful; see the notes after them."], "whole_molecule": {"held_by": "4 bonds between its Mo and the face's W and 6 bonds between its Cl and the face's W", "shortest_distances_Å": {"its Mo to the face's W": 2.74, "its Cl to the face's W": 2.42}, "its_most_stretched_bond": "Mo–Cl, by 18%", "bader_charge_of_the_bound_molecule_e": -1.73, "binding_energy_eV": {"r²SCAN+rVV10": -6.79, "rev-vdW-DF2": -6.19, "optB88-vdW": -6.05, "spread": "0.74 eV (11%)"}, "vibrations": "calculated", "desorption": {"log10_prefactor_per_second_at_400_C": 18.0, "log10_rate_constant_per_second": {"r²SCAN+rVV10": [-46.1, -31.8, -22.7], "rev-vdW-DF2": [-40.3, -27.3, -19.1], "optB88-vdW": [-39.0, -26.3, -18.2], "spread": [7.1, 5.5, 4.5]}}}, "fastest_reaction_by_r²SCAN+rVV10_at_400_C": {"equation": "MoCl₅ → MoCl₄* + Cl*", "doubts": ["Some of these results are doubtful; see the notes after them."], "sort": "scission of its Mo–Cl bond", "lengths_at_its_top_Å": {"Mo–Cl, parting": 2.69}, "bader_charge_of_the_gas's_atoms_at_its_end_e": -1.92, "vibrations": "calculated", "log10_prefactor_per_second_at_400_C": 12.5, "notes_on_the_results": {"doubts": ["By r²SCAN+rVV10 at 400 °C its product mostly falls back, so its rate rests on the assumed further step, and would be higher if that is quicker, as when its parts move apart on the metal or one of them desorbs."]}}, "notes_on_the_results": {"doubts": ["The search for poses also met a reacted state (MoCl₅ → MoCl₃* + Cl* + Cl*) at about -7.4 eV in r²SCAN+rVV10, below the bound molecule and every product on the surface that is given. No path to it is given, so the molecule may be held more firmly than these values and rates suggest."]}}, "Si₃N₄": {"doubts": ["Some of these results are doubtful; see the notes after them."], "whole_molecule": {"held_by": "1 bond between its Mo and the face's N and 2 hydrogen bonds between its Cl and the face's H", "shortest_distances_Å": {"its Mo to the face's N": 1.88, "its Cl to the face's H": 2.08}, "its_most_stretched_bond": "Mo–Cl, by 10%", "bader_charge_of_the_bound_molecule_e": -0.68, "binding_energy_eV": {"r²SCAN+rVV10": -2.49, "rev-vdW-DF2": -2.27, "optB88-vdW": -2.47, "HSE06-D3(BJ)": -2.83, "spread": "0.56 eV (22%)"}, "vibrations": "calculated", "desorption": {"log10_prefactor_per_second_at_400_C": 18.3, "log10_rate_constant_per_second": {"r²SCAN+rVV10": [-4.3, 0.8, 3.9], "rev-vdW-DF2": [-2.2, 2.4, 5.2], "optB88-vdW": [-4.1, 0.9, 4.1], "HSE06-D3(BJ)": [-7.5, -1.8]}}}, "fastest_reaction_by_r²SCAN+rVV10_at_400_C": {"equation": "N–H* + MoCl₅ → N–MoCl₄* + HCl", "sort": "exchange of its Cl with the face's N–H", "lengths_at_its_top_Å": {"N–H, parting": 3.25, "Mo–Cl, parting": 3.53, "Mo–N, forming": 1.92}, "vibrations": "calculated", "log10_prefactor_per_second_at_400_C": 12.4, "notes_on_the_results": {"doubts": ["At its path's end the HCl has given its proton to another atom, so its desorption energy includes its forming again."]}}, "other_reactions": [{"equation": "MoCl₅ → MoCl₅*, with new covalent bonds", "notes_on_the_results": {"doubts": ["At 400 °C its product mostly falls back."]}}], "notes_on_the_results": {"doubts": ["One of the face's protons moved to, or well towards, another atom under the bound molecule. The binding includes that, and no barrier to it was searched for."]}}}, "inhibitor_on_the_clean_surfaces": {"W(110)": {"cell": "1.13 nm², 64 atoms before the gas, 3×3 k-points and 540 eV", "doubts": ["Some of these results are doubtful; see the notes after them."], "whole_molecule": {"held_by": "1 bond between its C and the face's W and 3 bonds between its O and the face's W", "shortest_distances_Å": {"its C to the face's W": 2.2, "its O to the face's W": 2.1}, "its_most_stretched_bond": "C–O, by 21%", "bader_charge_of_the_bound_molecule_e": -1.08, "binding_energy_eV": {"r²SCAN+rVV10": -2.26, "rev-vdW-DF2": -1.94, "optB88-vdW": -1.97, "spread": "0.32 eV (14%)"}, "vibrations": "calculated", "desorption": {"log10_prefactor_per_second_at_400_C": 18.5, "log10_rate_constant_per_second": {"r²SCAN+rVV10": [-2.7, 2.1, 5.1], "rev-vdW-DF2": [0.5, 4.5, 7.1], "optB88-vdW": [0.1, 4.3, 6.8], "spread": [2.4, 2.0]}}}, "fastest_reaction_by_r²SCAN+rVV10_at_400_C": {"equation": "nPrCOOH → C₄H₇O₂* + H*, by C–H scission", "doubts": ["Some of these results are doubtful; see the notes after them."], "sort": "scission of one of its C–H bonds", "lengths_at_its_top_Å": {"C–H, parting": 1.52}, "bader_charge_of_the_gas's_atoms_at_its_end_e": -1.53, "vibrations": "calculated", "log10_prefactor_per_second_at_400_C": 13.5, "notes_on_the_results": {"doubts": ["By r²SCAN+rVV10 at 400 °C its H could return within a second, so its rate holds only if that H is carried off.", "Its reaction energy is that of a lower form of the product, to which no way was calculated."]}}, "other_reactions": [{"equation": "nPrCOOH → C₄H₇O* + O* + H*, in which further bonds part too", "doubts": ["Some of these results are doubtful; see the notes after them."], "notes_on_the_results": {"doubts": ["Bonds other than its own changed too, and the energies include that.", "Its reaction energy is that of a lower form of the product, to which no way was calculated."]}}], "notes_on_the_results": {"doubts": ["The bound molecule has a bond far longer than in the gas (C–O, by 21%), so it's only loosely called whole."]}}, "Si₃N₄": {"whole_molecule": {"held_by": "1 hydrogen bond between its H and the face's N and 2 hydrogen bonds between its O and the face's H", "shortest_distances_Å": {"its H to the face's N": 1.56, "its O to the face's H": 1.89}, "its_most_stretched_bond": "O–H, by 8%", "bader_charge_of_the_bound_molecule_e": -0.11, "binding_energy_eV": {"r²SCAN+rVV10": -1.13, "rev-vdW-DF2": -1.03, "optB88-vdW": -1.18, "HSE06-D3(BJ)": -1.19, "ωB97M-V": -1.08, "spread": "0.16 eV (14%)"}, "vibrations": "calculated", "desorption": {"log10_prefactor_per_second_at_400_C": 18.0, "log10_rate_constant_per_second": {"r²SCAN+rVV10": [8.0, 10.2, 11.6], "rev-vdW-DF2": [9.0, 11.0, 12.2], "optB88-vdW": [7.5, 9.8, 11.3], "HSE06-D3(BJ)": [7.4, 9.8, 11.2], "ωB97M-V": [8.5, 10.6, 11.9], "spread": [1.2, 1.0]}}}, "fastest_reaction_by_r²SCAN+rVV10_at_400_C": {"equation": "NH₂* + nPrCOOH → C₄H₇O₂* + NH₃", "sort": "condensation of its O–H with the face's N–H group", "lengths_at_its_top_Å": {"O–H, parting": 2.08, "H–N, forming": 1.02, "Si–O, forming": 1.74}, "desorption_barrier_of_the_by_product_eV": {"r²SCAN+rVV10": 0.24, "rev-vdW-DF2": 0.18, "optB88-vdW": 0.22, "HSE06-D3(BJ)": 0.23, "ωB97M-V": 0.24, "spread": "0.06 eV (25%)"}, "vibrations": "calculated", "log10_prefactor_per_second_at_400_C": 13.1}, "other_reactions": [{"equation": "nPrCOOH → C₄H₇O₂* + H*, by O–H scission, opening one of the face's Si–N bonds", "notes_on_the_results": {"doubts": ["At 400 °C its product mostly falls back."]}}]}}, "inhibitor_layers": {"W(110)": {"form": "a layer of C₄H₇O and O from nPrCOOH, held by C–W and O–W bonds (nPrCOOH → C₄H₇O* + O* + ½ H₂)", "doubts": ["Some of these results are doubtful; see the notes after them."], "molecules_in_the_cell": 6, "molecules_per_nm2": 4.0, "height_Å": 5.9, "bonds_to_the_face_of_its_largest_fragment": {"C–W": {"for_each_molecule": 3.0, "mean_Å": 2.29}, "O–W": {"for_each_molecule": 2.3, "mean_Å": 2.17}}, "share_of_the_face_hidden_from_above": 0.94, "widest_opening_from_above_Å": 1.8, "widest_opening_with_one_missing_Å": 3.6, "energy_of_adding_the_first_eV": {"r²SCAN+rVV10": -4.24, "rev-vdW-DF2": -3.8, "optB88-vdW": -3.81, "spread": "0.44 eV (10%)"}, "loss_by_heat": {"equation": "C₄H₇O* → C₃H₇* + CO*", "doubts": ["An acid's layer on a metal may also decompose by C–O or C–H scission, which wasn't searched, and so may go far sooner than this.", "Some of these results are doubtful; see the notes after them."], "reaction_energy_eV": {"r²SCAN+rVV10": 1.71, "rev-vdW-DF2": 1.65, "optB88-vdW": 1.65, "spread": "0.06 eV (4%)"}, "vibrations": "calculated and estimated", "log10_rate_of_crossing_its_top_per_molecule_per_second": {"r²SCAN+rVV10": [-4.2, -0.4, 2.1], "rev-vdW-DF2": [-3.5, 0.2, 2.6], "optB88-vdW": [-3.6, 0.2, 2.5], "spread": [0.7, 0.6, 0.5]}, "notes_on_the_results": {"doubts": ["By r²SCAN+rVV10 at 400 °C its product mostly falls back, so its rate of crossing is an upper limit on its decomposing by this path.", "In C₄H₇O* → C₃H₇* + CO* nothing was followed to the gas. Its products lie where the path ended, which may be far above their lowest places. So the molecule may decompose nearly as fast as it crosses that top."]}}, "notes_on_the_results": {"doubts": ["A lone molecule's first product reacted further as DFT relaxed it, and the layer is of what it became. In a crowded layer that might not happen."]}}, "Si₃N₄": {"form": "a layer of C₄H₇O₂ from nPrCOOH, held by O–Si bonds, in place of some of the face's NH₂ (nPrCOOH + NH₂* → C₄H₇O₂* + NH₃)", "molecules_in_the_cell": 5, "molecules_per_nm2": 4.3, "height_Å": 4.5, "bonds_to_the_face": {"O–Si": {"for_each_molecule": 1.0, "mean_Å": 1.67}}, "hydrogen_bonds": {"the face's N–H to its O": {"for_each_molecule": 0.6, "mean_Å": 2.08}}, "share_of_the_face_hidden_from_above": 0.94, "widest_opening_from_above_Å": 1.7, "widest_opening_with_one_missing_Å": 3.1, "face's_protons_left_in_the_cell": {"N–H": 5}, "energy_of_adding_the_first_eV": {"r²SCAN+rVV10": -0.9, "rev-vdW-DF2": -0.82, "optB88-vdW": -0.98, "HSE06-D3(BJ)": -0.88, "ωB97M-V": -0.96, "spread": "0.16 eV (18%)"}, "loss_by_heat": {"equation": "C₄H₇O₂* + H* → C₃H₈ + CO₂*", "doubts": ["Some of these results are doubtful; see the notes after them."], "reaction_energy_with_the_by_product_in_the_gas_eV": {"r²SCAN+rVV10": 0.63, "rev-vdW-DF2": 0.49, "optB88-vdW": 0.7, "HSE06-D3(BJ)": 0.58, "ωB97M-V": 0.76, "spread": "0.27 eV (43%)"}, "vibrations": "calculated", "log10_rate_per_molecule_per_second": {"r²SCAN+rVV10": [-20.3, -12.8, -8.0], "rev-vdW-DF2": [-18.4, -11.4, -6.9], "optB88-vdW": [-19.3, -12.0, -7.4], "HSE06-D3(BJ)": [-21.8, -14.0, -9.0], "ωB97M-V": [-24.2, -15.8, -10.5], "spread": [5.8, 4.4, 3.6]}, "notes_on_the_results": {"doubts": ["The layer is crowded, in that its weakest molecule gains 0.3 eV less than a lone one in r²SCAN+rVV10. Any one molecule's loss can relieve that, so a fast loss may only thin the layer."]}}, "loss_by_H₂": {"equation": "C₄H₇O₂* + H₂ → nPrCOOH + H*", "doubts": ["Some of these results are doubtful; see the notes after them."], "reaction_energy_with_the_by_product_in_the_gas_eV": {"r²SCAN+rVV10": 1.23, "rev-vdW-DF2": 1.07, "optB88-vdW": 1.37, "HSE06-D3(BJ)": 1.02, "ωB97M-V": 1.34, "spread": "0.35 eV (28%)"}, "vibrations": "calculated", "log10_rate_per_molecule_per_second": {"r²SCAN+rVV10": [-14.5, -10.6, -8.1], "rev-vdW-DF2": [-13.9, -10.1, -7.7], "optB88-vdW": [-14.9, -10.9, -8.3], "HSE06-D3(BJ)": [-14.0, -10.2, -7.8], "ωB97M-V": [-17.0, -12.5, -9.6], "spread": [3.1, 2.4]}, "notes_on_the_results": {"doubts": ["The layer is crowded, in that its weakest molecule gains 0.3 eV less than a lone one in r²SCAN+rVV10. Any one molecule's loss can relieve that, so a fast loss may only thin the layer."]}}}}, "precursor_on_a_full_layer": {"W(110)": {"note": "These take the layer as given, though r²SCAN+rVV10 doesn't show it to stay at 550 °C.", "cell": "1.48 nm², with 162 atoms in the slab and its layer, 2×2 k-points and a cutoff of 540 eV", "not_searched": ["The products of scission of its Mo–Cl bond didn't keep their bonds as DFT relaxed them."], "whole_molecule": {"held_by": "bonding of its Cl to the face's W and bonding of its Mo to an inhibitor's O", "shortest_distances_Å": {"its Cl to the face's W": 2.54}, "height_of_its_Mo_above_the_undisturbed_layer's_highest_heavy_atom_Å": -1.8, "bader_charge_of_the_bound_molecule_e": -0.93, "binding_energy_eV": {"r²SCAN+rVV10": -1.86, "rev-vdW-DF2": -1.12, "optB88-vdW": -1.37, "spread": "0.74 eV (40%)"}, "vibrations": "estimated", "desorption": {"log10_prefactor_per_second_at_400_C": 18.7, "log10_rate_constant_per_second": {"r²SCAN+rVV10": [5.3, 7.8], "rev-vdW-DF2": [8.7, 10.9, 12.3], "optB88-vdW": [6.3, 9.1, 10.8]}}}, "fastest_reaction_by_r²SCAN+rVV10_at_400_C": {"equation": "[O]* + MoCl₅ → Cl* + [O]MoCl₄, where the inhibitor's group is in square brackets", "doubts": ["Some of these results are doubtful; see the notes after them."], "sort": "an attack at the O that anchors the inhibitor, with a ligand going to the face's W", "lengths_at_its_top_Å": {"Mo–Cl, parting": 2.36, "Mo–O, forming": 3.23}, "reaction_energy_with_the_by_product_in_the_gas_eV": {"r²SCAN+rVV10": 0.08, "rev-vdW-DF2": -0.06, "optB88-vdW": -0.05, "spread": "0.14 eV"}, "vibrations": "estimated", "log10_prefactor_per_second_at_400_C": 13.2, "notes_on_the_results": {"doubts": ["Its saddle wasn't followed down to the reactants and the products.", "The surface without what leaves was built afresh from the undisturbed layer, which gave a lower form than the search's own. No path to that form was searched.", "In the learned potential its products didn't keep the equation's bonds while they lay together on the surface, so only their energy apart is given."]}}}, "Si₃N₄": {"not_searched": ["The clean face's reaction MoCl₅ → MoCl₅*, with new covalent bonds wasn't searched here."], "whole_molecule": {"held_by": "no bond or hydrogen bond, going by distances", "shortest_distances_Å": {"its Cl to an inhibitor's H": 2.8}, "height_of_its_Mo_above_the_undisturbed_layer's_highest_heavy_atom_Å": 0.8, "bader_charge_of_the_bound_molecule_e": -0.21, "binding_energy_eV": {"r²SCAN+rVV10": -0.66, "rev-vdW-DF2": -0.6, "HSE06-D3(BJ)": -0.62}, "vibrations": "estimated", "desorption": {"log10_prefactor_per_second_at_400_C": 16.5, "log10_rate_constant_per_second": {"r²SCAN+rVV10": [11.5, 12.7, "at once"], "rev-vdW-DF2": [12.1, "at once", "at once"], "optB88-vdW": [9.8, 11.3, 12.3], "HSE06-D3(BJ)": [11.9, 13.0, "at once"], "spread": [2.3, null, null]}}}}}, "precursor_on_a_layer_with_one_molecule_missing": {"W(110)": {"note": "These take the layer as given, though r²SCAN+rVV10 doesn't show it to stay at 550 °C.", "cell": "1.48 nm², with 149 atoms in the slab and its layer, 2×2 k-points and a cutoff of 540 eV", "whole_molecule": {"held_by": "bonding of its Mo to an inhibitor's O, bonding of its Mo to the face's W and bonding of its Cl to the face's W", "shortest_distances_Å": {"its Cl to the face's W": 2.56, "its Mo to the face's W": 2.92, "its Mo to an inhibitor's O": 2.14}, "height_of_its_Mo_above_the_undisturbed_layer's_highest_heavy_atom_Å": -2.6, "bader_charge_of_the_bound_molecule_e": -1.22, "binding_energy_eV": {"r²SCAN+rVV10": -3.51, "rev-vdW-DF2": -2.73, "optB88-vdW": -2.84, "spread": "0.78 eV (22%)"}, "vibrations": "estimated", "desorption": {"log10_prefactor_per_second_at_400_C": 18.7, "log10_rate_constant_per_second": {"r²SCAN+rVV10": [-14.4, -7.0, -2.3], "rev-vdW-DF2": [-6.9, -1.2, 2.4], "optB88-vdW": [-7.9, -2.0, 1.8], "spread": [7.5, 5.8, 4.7]}}}, "reactions": "No further reaction was searched, since in the learned potential the precursor reacts freely with the face itself. The products of scission of its Mo–Cl bond didn't keep their bonds as DFT relaxed them."}, "Si₃N₄": {"not_searched": ["The clean face's reaction MoCl₅ → MoCl₅*, with new covalent bonds wasn't searched here."], "whole_molecule": {"held_by": "bonding of its Mo to an inhibitor's O and hydrogen bonding of its Cl to the face's H", "shortest_distances_Å": {"its Cl to the face's H": 2.45, "its Mo to an inhibitor's O": 2.12}, "height_of_its_Mo_above_the_undisturbed_layer's_highest_heavy_atom_Å": -0.1, "bader_charge_of_the_bound_molecule_e": -0.12, "binding_energy_eV": {"r²SCAN+rVV10": -1.01, "optB88-vdW": -1.1, "HSE06-D3(BJ)": -0.99}, "vibrations": "estimated", "desorption": {"log10_prefactor_per_second_at_400_C": 19.1, "log10_rate_constant_per_second": {"r²SCAN+rVV10": [9.8, 11.9, 13.2], "rev-vdW-DF2": [11.4, 13.1, "at once"], "optB88-vdW": [8.9, 11.2, 12.6], "HSE06-D3(BJ)": [12.0, "at once"]}}}, "other_reactions": [{"equation": "[C₄H₇O₂]* + MoCl₅ → Cl* + [C₄H₇O₂]MoCl₄, where the inhibitor's group is in square brackets", "doubts": ["Some of these results are doubtful; see the notes after them."], "r²SCAN+rVV10": {"reaction_energy_with_the_by_product_in_the_gas_eV": 0.08}, "notes_on_the_results": {"doubts": ["Its saddle wasn't followed down to the reactants and the products."]}}]}}, "comparison": {"about": "These are calculated steps on ideal slabs, and no forecast of whether or where a film grows, even where the methods agree. A rule that we built on such steps called 22 of 50 published cases of selective deposition rightly (44%), where always saying “no selectivity” gets 25. What follows comes from the same states as the rates above. The precursor's uptake is how often an empty site gains it for at least a second. Where the bound molecule stays that long, every collision is assumed to count, less any that a calculated saddle before that state turns back. Otherwise it's the collisions times the chance of its likeliest reaction that leaves its central atom there. It has a range where a product can fall back or carry that atom off, or where the whole molecule, if it ignored its neighbours, would fill most sites but leaves within a second, as the further step that uses that state up takes a second or no time. Where r²SCAN+rVV10 has a by-product leave within that second, its calculated exit is the further step, and gives no range. By our own criterion the inhibitor stays where a lone molecule takes the layer's form within 100 s at 100 Pa, and then can't return to the gas within a second. A form that loses an H to a metal, or an acidic one to a bare metallic nitride's N or a metal's adsorbed O (whose hop to the metal is assumed), stays instead unless it's over 0.2 eV uphill in free energy, with that H adsorbed or gone as H₂ at 0.1 Pa, and always where we lack the H's energy. The layer is then taken to be complete, unless heat removes one of its molecules, or takes one over the top of a scission on a metal (other than a β hydrogen's), within a second, which may only thin it, and the precursor then has no rate. Nor has it where a form that wouldn't last crosses such a top, or loses one of two fragments other than H, sooner than it returns to the gas. Otherwise, where no form stays the surface is taken to be clean, though a few molecules may still break there, and where only another form does, whose layer wasn't calculated, the precursor has no rate. A layer is full by our own cut-off on what a further molecule gains, and a missing molecule's site is as it was before the inhibitor came. Further bonds, cross-links and reactions of a molecule's leftover ligands are left out, and only a few sorts of loss were searched. A form that has given off a by-product is assumed not to return, though on a hydroxylated oxide it might, by taking a neighbouring OH's proton.", "the_inhibitor's_fate": {"W(110)": {"note": "These leave out a possible way of decomposing, which wasn't searched.", "r²SCAN+rVV10": ["stays as fragments", "stays as fragments", "may decompose"], "rev-vdW-DF2": ["stays as fragments", "may decompose", "may decompose"], "optB88-vdW": ["stays as fragments", "may decompose", "may decompose"]}, "Si₃N₄": {"r²SCAN+rVV10": ["stays", "stays", "stays"], "rev-vdW-DF2": ["stays", "stays", "stays"], "optB88-vdW": ["stays", "stays", "stays"], "HSE06-D3(BJ)": ["stays", "stays", "stays"], "ωB97M-V": ["stays", "stays", "stays"]}}, "log10_of_the_precursor's_uptake_on_W(110)_over_that_on_Si₃N₄": {"without the inhibitor": {"r²SCAN+rVV10": [0.0, 0.1, 0.5], "rev-vdW-DF2": [0.0, 0.5, "0.4 to 1.4"], "optB88-vdW": [0.0, 0.0]}}, "at_400_C": {"the inhibitor": "By r²SCAN+rVV10, on W(110) the inhibitor stays as fragments, and on Si₃N₄ it stays. On W(110) heat breaks up a better-held molecule of the layer in very roughly 10^0 s (C₄H₇O* → C₃H₇* + CO*, +1.7 eV), though its fragments lie so high, where its path ended, that they would nearly always rejoin. What that leaves can differ from the calculated gap. On W(110) the layer is of what a lone molecule went on to become (nPrCOOH → C₄H₇O* + O* + ½ H₂) after scission of its O–H bond, which might not happen in a crowd. On W(110) one more molecule would still lower the free energy, by about 1.1 eV, so a real layer is probably denser, and may block better. On W(110) the layer may decompose far sooner than calculated, by a scission that wasn't searched. On W(110) no rate is given for the layer's loss by H₂. By rev-vdW-DF2 and optB88-vdW, on W(110) it may decompose.", "without the inhibitor": "By r²SCAN+rVV10, on W(110) the precursor binds by 6.8 eV and stays, and is assumed to be taken up at every collision, which is an upper limit, as any barrier on its way in is left out. On Si₃N₄ the precursor is taken up by reacting (N–H* + MoCl₅ → N–MoCl₄* + HCl), at about 10^4 s⁻¹. On Si₃N₄ that uptake is an empty site's, but most sites hold the whole molecule, and so react at about 10^2 s⁻¹. Its calculated uptake is within tenfold on the two by all 3 methods. It's over 1 s⁻¹ on both by all 3 methods."}}, "run_times": {"about": "Measured hours of all the calculations that this pair draws on, most of which other records share. A card is a GPU.", "programs": ["dft", "dft", "PET-MAD-S 1.6.0", "simple-dftd3 1.7"], "r²SCAN+rVV10": {"core_hours": 1667.92}, "rev-vdW-DF2": {"core_hours": 177.6}, "optB88-vdW": {"core_hours": 149.47}, "HSE06-D3(BJ)": {"core_hours": 59.46, "card_hours": 0.13}, "ωB97M-V": {"core_hours": 67.33, "card_hours": 0.1}, "searches, and other runs": {"core_hours": 657.77, "card_hours": 0.23}}}